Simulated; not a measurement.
{"formula": "NiPo2", "space_group": "P-3m1", "property": "electric field gradients and quadrupole couplings", "method": {"name": "r²SCAN+rVV10", "program": "our DFT code", "known_error": "In our tests on 74 crystals, 83 quadrupole couplings of various elements lay typically 10% from the measured ones, and within 25% four times in five, though small ones can be far off."}, "notes": ["The gradients are for atoms at rest. Vzz is the tensor's principal value of largest size. A coupling is the size of eQVzz/h, for the isotope's tabulated quadrupole moment Q (Stone, IAEA, INDC(NDS)-0833, 2021).", "Spin–orbit coupling is left out, which can move the gradients at and beside Po. In our tests it moved some heavy elements' by next to nothing, and Bi's in Bi₂Se₃ by over half.", "The gradient at Ni is less sure than the known error says. In our repeats of gradients over 0.3 × 10²¹ V/m² that passed our other checks, our DFT code's and VASP's sizes differed by over a quarter at 17 of 48 sites of Ni and 12 of 44 of Ir, against 4% of all others.", "We haven't compared a gradient at Po with measurement, so the known error doesn't cover it.", "The remaining notes are on the crystal's structure and ground state.", "Nearly all the compounds of Po from which the hull is built are copies of like elements' compounds, so a missing competing phase is likelier than usual."], "caution": "Some of these results are doubtful; see the notes after them.", "structure": {"cell": {"a": 3.962, "c": 5.57}, "sites": [["Ni", "1a", 0, 0, 0], ["Po", "2d", "1/3", "2/3", 0.2455]], "relaxed_in": "r²SCAN+rVV10", "starting_structure": "a guess, made by putting other elements into another crystal's structure, with its cell estimated from like compounds, by learned potentials and a fit to DFT's volumes"}, "values": {"sites": {"Ni": {"Vzz_1e21_V_per_m2": 1.01, "asymmetry": 0.0, "Vzz_axis": "along c", "isotope": "61Ni", "quadrupole_coupling_size_MHz": 3.95, "highest_NQR_line_MHz": 1.98}, "Po": {"Vzz_1e21_V_per_m2": 23.2, "asymmetry": 0.0}}}, "ground_state": {"method": "r²SCAN+rVV10", "program": "our DFT code", "energy_above_hull_meV_per_atom": 0, "magnetic_order": "none"}, "notes_on_the_results": {"notes": ["By Löwdin's projections, Ni's d orbitals hold 8.89 electrons, and dxy + dx²−y² − (dxz + dyz)/2 − dz² is −0.01, with z along the axis of Vzz. These counts move charge from anions to cations, so they compare only between sites with like neighbours, and to about 0.03 electron. A positive imbalance makes Vzz more positive, but uneven p orbitals, which aren't counted, often outweigh it.", "At Po, a coarser mesh of k-points may change the gradient by up to a quarter, or by 0.04 × 10²¹ V/m² where it is small."]}, "run_times": {"this_property": ["Our DFT code, r²SCAN+rVV10 single point with electric field gradients, 2 runs (3 atoms): 10 s (6,480 k-points) and 2.1 min (15,680 k-points) on 16 vCPUs.", "Our DFT code, r²SCAN+rVV10 single point (3 atoms, 3,468 k-points): 24 s on 4 vCPUs (AMD EPYC).", "Together these used 38 vCPU-minutes."]}}